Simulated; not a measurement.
{"formula": "V2Se3S", "space_group": "Pm", "property": "magnetic moments under pressure", "method": {"name": "r²SCAN+rVV10, from cells of slightly less and more volume with the shape and atoms relaxed, at 0 K", "program": "dft", "known_error": "In our tests of r²SCAN on three strongly magnetic metals, the net moment's fall with pressure was within 12% of the measured one in two of them, but three times too small in YFe₂, and in 29 crystals whose d ln m/d ln V was 1 or more, another meta-GGA found no magnetic order in half, and typically differed by a factor of two in the rest."}, "notes": ["Its molecules, chains or layers are only weakly bound to one another, so the modulus, and any slope per GPa, is rough.", "The remaining notes are on the crystal's structure and ground state.", "Without a U, r²SCAN+rVV10 can turn an insulating sulfide or selenide with moments into a metal, as r²SCAN did GaV₄S₈ in our tests, though most such metals had no gap in HSE06 either.", "r²SCAN+rVV10 can give a metal moments that are too large, or that the real one lacks, and can choose the wrong order."], "structure": {"cell": {"a": 5.996, "b": 3.328, "c": 5.91, "beta": 89.81}, "sites": [["V", "1a", 0, 0, 0], ["V", "1b", 0.44, 0.5, -0.0026], ["Se", "1a", 0.3033, 0, 0.7215], ["Se", "1a", 0.6418, 0, 0.2361], ["Se", "1b", 0.7985, 0.5, 0.7559], ["S", "1b", 0.1382, 0.5, 0.2417]], "relaxed_in": "r²SCAN+rVV10", "starting_structure": "a calculated one from the Open Quantum Materials Database"}, "values": {"log_moment_slope_with_log_volume": 0.38, "hydrostatic_bulk_modulus_GPa": 36.5}, "ground_state": {"method": "r²SCAN+rVV10", "program": "dft", "energy_above_hull_meV_per_atom": 23, "magnetic_order": "ferromagnetic"}, "notes_on_the_results": {"notes": ["With 2% less and more volume (steps of 0.02 in ln V), and the shape and atoms relaxed, in the same magnetic order, the pressure changes by +0.82 and −0.64 GPa, which is a bulk modulus of 36.5 GPa. Each 1% of volume changes a by 0.09%, b by 0.13% and c by 0.78%, and the angles too.", "The integral of the spin density's size, which is 0.58 μB per atom, changes by −0.80% when squeezed and by +0.70% when stretched, so d ln m/d ln V is 0.38. The net moment changes by +0.016 and −0.023 μB per formula unit."]}, "run_times": {"this_property": ["r²SCAN+rVV10 relaxation in a fixed cell, 9 runs (6 atoms, 720 k-points, spin-polarised): from 27 s (1 step) to 69 s (4 steps) on 16 vCPUs, summing to 7.7 min."]}}